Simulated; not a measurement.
{"formula": "Sc3As", "space_group": "Cmcm", "property": "magnetic moments under pressure", "method": {"name": "r²SCAN, from cells of slightly less and more volume with the shape and atoms relaxed, at 0 K", "program": "dft", "known_error": "In our tests of r²SCAN on three strongly magnetic metals, the net moment's fall with pressure was within 12% of the measured one in two of them, but three times too small in YFe₂, and in 29 crystals whose d ln m/d ln V was 1 or more, another meta-GGA found no magnetic order in half, and typically differed by a factor of two in the rest."}, "caution": "The crystal's structure or ground state is in some doubt; see the notes after the results.", "values": {"log_moment_slope_with_log_volume": 1.22, "hydrostatic_bulk_modulus_GPa": 75.7}, "structure": {"cell": {"a": 3.734, "b": 11.021, "c": 8.387}, "sites": [["Sc", "4c", 0, 0.0639, 0.25], ["Sc", "8f", 0, 0.3623, 0.0523], ["As", "4c", 0, 0.7555, 0.25]], "relaxed_in": "r²SCAN", "starting_structure": "a calculated one from the Alexandria database"}, "ground_state": {"method": "r²SCAN", "program": "dft", "energy_above_hull_meV_per_atom": 1, "magnetic_order": "antiferromagnetic"}, "notes_on_the_results": {"notes": ["With 2% less and more volume (steps of 0.02 in ln V), and the shape and atoms relaxed, in the same magnetic order, the pressure changes by +1.58 and −1.45 GPa, which is a bulk modulus of 75.7 GPa. Each 1% of volume changes a by 0.31%, b by 0.42% and c by 0.27%.", "The integral of the spin density's size, which is 0.51 μB per atom, changes by −2.33% when squeezed and by +2.57% when stretched, so d ln m/d ln V is 1.22.", "The remaining notes are on the crystal's structure and ground state.", "DFT often gives a metal weak moments that the real one lacks, so this one's may not be real."]}, "run_times": {"this_property": ["r²SCAN relaxation in a fixed cell, 6 runs (16 atoms, 264 k-points, spin-polarised): from 42 s (2 steps) to 83 s (4 steps) on 16 vCPUs (Intel Xeon), summing to 6.5 min."]}}